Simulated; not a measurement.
{"formula": "NiMn10N8", "space_group": "C2/m", "property": "orbital make-up of the electronic states", "method": {"name": "r²SCAN, with Löwdin's projections of the states", "program": "our DFT code", "known_error": "In our tests on 61 crystals, our DFT code and VASP agreed within 0.05 eV on a centre and 1 point on a share nine times in ten, but another choice of orbitals often changes a share by 10 to 60% of itself, and typically moves a centre by 0.1 eV, or by 0.3 for an early metal's d and 0.7 for a metal's p."}, "notes": ["Our DFT code projects the states on free atoms' orbitals, made orthogonal by Löwdin's method, and our own script averages over energy, so counts and shares are approximate.", "A shell's centre is the mean energy of the middle 80% of its filled states, over all its element's atoms, and its marks are the means around their 10% and 90% points. Its count includes its share of the bonds, so a formally empty shell has one too.", "What a shell has below the lowest energy that is counted, as in the 2s bands of N, O and F, is left out, so its count can be short.", "Energies are from the Fermi level, and states are counted down to −12 eV. A shell may have gaps between its marks, so its centre is a mean and needn't be a level. Weight in a distant band can pull a mark far out, and the centre too.", "Densities of states are of both spins, and are converged to about 5%, except beside narrow peaks and in dips. Those at the Fermi level are averaged over about 0.1 eV, so beside a steep edge they take in its tail.", "The rest of the states lies in shells that aren't named, such as most elements' outer s, or in no orbital, as between the atoms. Most metals' empty p shells aren't projected on, so their neighbours' counts and shares take in part of that weight.", "The remaining notes are on the crystal's structure and ground state.", "r²SCAN can give a metal moments that are too large, or that the real one lacks, and can choose the wrong order.", "r²SCAN's large moments on Mn made several metals' volumes over 5% too large in our tests."], "structure": {"cell": {"a": 14.703, "b": 4.136, "c": 6.535, "beta": 106.16}, "sites": [["Ni", "2a", 0, 0, 0], ["Mn", "4i", 0.0927, 0, 0.4582], ["Mn", "4i", 0.1803, 0, 0.9165], ["Mn", "4i", 0.2731, 0, 0.3564], ["Mn", "4i", 0.3613, 0, 0.8115], ["Mn", "4i", 0.4572, 0, 0.2683], ["N", "4i", 0.0464, 0, 0.7287], ["N", "4i", 0.1364, 0, 0.1943], ["N", "4i", 0.3195, 0, 0.0792], ["N", "4i", 0.4035, 0, 0.5449]], "relaxed_in": "r²SCAN", "starting_structure": "a calculated one from the Alexandria database"}, "values": {"filled_shells": {"Ni 3d": {"electrons_per_atom": 8.6, "centre_eV": -2.5, "lower_mark_eV": -5.1, "upper_mark_eV": -1.4}, "Mn 3d": {"electrons_per_atom": 5.3, "centre_eV": -3.71, "lower_mark_eV": -6.5, "upper_mark_eV": -1.5}, "N 2p": {"electrons_per_atom": 4.4, "centre_eV": -5.5, "lower_mark_eV": -7.6, "upper_mark_eV": -2.1}}, "states_at_the_fermi_level_per_eV_per_atom": 0.33, "mean_states_per_eV_per_atom_in_ranges_from_the_fermi_level": {"−1.5 to 0 eV": 0.31, "−0.3 to 0 eV": 0.28, "0 to 0.3 eV": 0.39, "0 to 1.5 eV": 0.58}, "shares_at_the_fermi_level_percent": {"Mn 3d": 68, "N 2p": 15, "Ni 3d": 4, "the rest": 12}, "states_at_the_fermi_level_per_eV_per_atom_of_its_element": {"Ni 3d": 0.25, "Mn 3d": 0.43, "N 2p": 0.12}}, "ground_state": {"method": "r²SCAN", "program": "our DFT code", "energy_above_hull_meV_per_atom": 55, "magnetic_order": "antiferromagnetic"}, "notes_on_the_results": {"notes": ["Within 1.5 eV of the Fermi level the density of states, per eV and atom and averaged over about 0.1 eV, is highest (1.09) at the upper end of that range. Within 1.5 eV of the Fermi level it is lowest (0.24) at −0.85 eV."]}, "run_times": {"this_property": ["Our DFT code, r²SCAN single point with density of states (38 atoms, 9×9×9 k-mesh, 17×17×17 k-mesh for the density of states, spin-polarised): 27 min on 32 vCPUs (Intel Xeon)."]}}